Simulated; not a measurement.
{"formula": "Hf6MnRu5", "space_group": "Immm", "property": "orbital make-up of the electronic states", "method": {"name": "r²SCAN, with Löwdin's projections of the states", "program": "our DFT code", "known_error": "In our tests on 61 crystals, our DFT code and VASP agreed within 0.05 eV on a centre and 1 point on a share nine times in ten, but another choice of orbitals often changes a share by 10 to 60% of itself, and typically moves a centre by 0.1 eV, or by 0.3 for an early metal's d and 0.7 for a metal's p."}, "notes": ["Our DFT code projects the states on free atoms' orbitals, made orthogonal by Löwdin's method, and our own script averages over energy, so counts and shares are approximate.", "A shell's centre is the mean energy of the middle 80% of its filled states, over all its element's atoms, and its marks are the means around their 10% and 90% points. Its count includes its share of the bonds, so a formally empty shell has one too.", "Energies are from the Fermi level, and states are counted down to −12 eV, or −17 for Hf 5d. A shell may have gaps between its marks, so its centre is a mean and needn't be a level. Weight in a distant band can pull a mark far out, and the centre too.", "Densities of states are of both spins, and are converged to about 5%, except beside narrow peaks and in dips. Those at the Fermi level are averaged over about 0.1 eV, so beside a steep edge they take in its tail.", "The rest of the states lies in shells that aren't named, such as most elements' outer s, or in no orbital, as between the atoms. Most metals' empty p shells aren't projected on, so their neighbours' counts and shares take in part of that weight.", "These states are calculated without spin–orbit coupling, which would split Hf 5d."], "structure": {"cell": {"a": 4.549, "b": 6.434, "c": 13.64}, "sites": [["Hf", "4g", 0, 0.2456, 0], ["Hf", "8l", 0, 0.2523, 0.3353], ["Mn", "2b", 0, 0.5, 0.5], ["Ru", "2c", 0.5, 0.5, 0], ["Ru", "4i", 0, 0, 0.167], ["Ru", "4j", 0.5, 0, 0.3332]], "relaxed_in": "r²SCAN", "starting_structure": "a calculated one from the Alexandria database"}, "values": {"filled_shells": {"Hf 5d": {"electrons_per_atom": 2.9, "centre_eV": -2.62, "lower_mark_eV": -4.4, "upper_mark_eV": -0.8}, "Mn 3d": {"electrons_per_atom": 6.0, "centre_eV": -1.01, "lower_mark_eV": -2.7, "upper_mark_eV": -0.5}, "Ru 4d": {"electrons_per_atom": 7.4, "centre_eV": -2.61, "lower_mark_eV": -4.2, "upper_mark_eV": -1.3}}, "states_at_the_fermi_level_per_eV_per_atom": 0.2, "mean_states_per_eV_per_atom_in_ranges_from_the_fermi_level": {"−1.5 to 0 eV": 0.9, "−0.3 to 0 eV": 0.27, "0 to 0.3 eV": 0.2, "0 to 1.5 eV": 0.48}, "shares_at_the_fermi_level_percent": {"Hf 5d": 36, "Ru 4d": 24, "Mn 3d": 10, "the rest": 30}, "states_at_the_fermi_level_per_eV_per_atom_of_its_element": {"Hf 5d": 0.15, "Mn 3d": 0.25, "Ru 4d": 0.12}}, "ground_state": {"method": "r²SCAN", "program": "our DFT code", "energy_above_hull_meV_per_atom": 19, "magnetic_order": "none"}, "notes_on_the_results": {"notes": ["Within 1.5 eV of the Fermi level the density of states, per eV and atom and averaged over about 0.1 eV, is highest (1.36) at the lower end of that range. Within 1.5 eV of the Fermi level it is lowest (0.13) at +0.45 eV."]}, "run_times": {"this_property": ["Our DFT code, r²SCAN single point with density of states (12 atoms, 8×8×8 k-mesh, 15×15×15 k-mesh for the density of states): 2.4 min on 16 vCPUs (Intel Xeon)."]}}